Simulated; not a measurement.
{"formula": "BaSrOTe", "space_group": "Cmcm", "property": "orbital make-up of the electronic states", "method": {"name": "r²SCAN+rVV10, with Löwdin's projections of the states", "program": "our DFT code", "known_error": "In our tests on 61 crystals, our DFT code and VASP agreed within 0.05 eV on a centre and 1 point on a share nine times in ten, but another choice of orbitals often changes a share by 10 to 60% of itself, and typically moves a centre by 0.1 eV, or by 0.3 for an early metal's d and 0.7 for a metal's p."}, "notes": ["Our DFT code projects the states on free atoms' orbitals, made orthogonal by Löwdin's method, and our own script averages over energy, so counts and shares are approximate.", "A shell's centre is the mean energy of the middle 80% of its filled states, over all its element's atoms, and its marks are the means around their 10% and 90% points. Its count includes its share of the bonds, so a formally empty shell has one too.", "What a shell has below the lowest energy that is counted, as in the 2s bands of N, O and F, is left out, so its count can be short.", "Energies are from the valence-band top, and states are counted down to −12 eV, or −17 for Ba 5p and Te 5s. A shell may have gaps between its marks, so its centre is a mean and needn't be a level. Weight in a distant band can pull a mark far out, and the centre too.", "The shares of the highest filled and the lowest empty state are means over any states that are degenerate with them. Those within 0.3 eV can differ, since a flatter band nearby can outweigh that state.", "The rest of the states lies in shells that aren't named, such as most elements' outer s, or in no orbital, as between the atoms. At the lowest empty state it is so large that the named shells are a poor description. Most metals' empty p shells aren't projected on, so their neighbours' counts and shares take in part of that weight.", "The empty d shells of Ba and Sr are projected on for the shares, and not for the counts.", "The d shells of Ba and Sr are wide enough to take in part of the neighbours' states, so their weight in the filled states can be too high.", "These states are calculated without spin–orbit coupling, which would split Ba 5p and Te 5p.", "The remaining notes are on the crystal's structure and ground state.", "The gap in r²SCAN+rVV10 is typically 20 to 30% too narrow, by our tests."], "values": {"filled_shells": {"Ba 5p": {"electrons_per_atom": 5.9, "centre_eV": -12.0, "lower_mark_eV": -12.3, "upper_mark_eV": -11.3}, "O 2p": {"electrons_per_atom": 5.4, "centre_eV": -1.4, "lower_mark_eV": -2.1, "upper_mark_eV": -0.7}, "Te 5s": {"electrons_per_atom": 1.8, "centre_eV": -9.66, "lower_mark_eV": -10.1, "upper_mark_eV": -9.6}, "Te 5p": {"electrons_per_atom": 5.3, "centre_eV": -1.31, "lower_mark_eV": -2.1, "upper_mark_eV": -0.6}}, "shares_within_0.3_eV_of_the_valence_band_top_percent": {"Te 5p": 83, "O 2p": 9, "Sr 4d": 4, "Ba 5d": 2, "the rest": 2}, "shares_within_0.3_eV_of_the_conduction_band_bottom_percent": {"Ba 5d": 51, "Sr 4d": 31, "Te 5p": 2, "Te 5s": 2, "O 2p": 1, "the rest": 14}, "shares_of_the_highest_filled_state_percent": {"Te 5p": 85, "O 2p": 13, "the rest": 2}, "shares_of_the_lowest_empty_state_percent": {"Sr 4d": 39, "Te 5s": 10, "Ba 5d": 8, "the rest": 43}}, "structure": {"cell": {"a": 4.48, "b": 14.943, "c": 7.255}, "sites": [["Ba", "4c", 0, 0.3134, 0.25], ["Sr", "4a", 0, 0, 0], ["O", "4c", 0, 0.8941, 0.25], ["Te", "4c", 0, 0.6205, 0.25]], "relaxed_in": "r²SCAN+rVV10", "starting_structure": "a calculated one from the Open Quantum Materials Database"}, "ground_state": {"method": "r²SCAN+rVV10", "program": "our DFT code", "energy_above_hull_meV_per_atom": 96, "magnetic_order": "none"}, "notes_on_the_results": {"notes": ["The highest energy at which Ba 5p holds most of the states is −11.30 eV, and the next band begins 1.30 eV above that.", "The remaining notes are on the crystal's structure and ground state.", "The crystal's relaxation began in space group Pnma with 16 atoms in the primitive cell, and ended within 0.03 Å of the higher symmetry of space group Cmcm."]}, "run_times": {"this_property": ["Our DFT code, r²SCAN+rVV10 single point with density of states, 2 runs (8 atoms, 144 k-points, 1,352-point k-mesh for the density of states): 17 to 18 s each on 16 vCPUs (AMD EPYC).", "Of these, the runs added for the analysis of the shells (methods run: r²SCAN+rVV10) used 4.8 vCPU-minutes.", "Of these, the runs added for the analysis of the band edges (methods run: r²SCAN+rVV10) used 4.5 vCPU-minutes.", "A calculation may also rest on runs that weren't added for it."]}}